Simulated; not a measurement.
{"formula": "Cu", "space_group": "Fm-3m", "property": "a first look at the mean thermal expansion and, from orthorhombic up, each axis's", "method": {"name": "quasi-harmonic phonons in a learned potential, starting from the crystal as relaxed in r²SCAN", "program": "the learned potential PET-MAD", "settings": {"potential": "PET-MAD"}, "run_in": "PET-MAD", "by_quantity": ["bulk modulus: PET-MAD, Reuss's bound at 300 K, on a structure that the potential relaxed and DFT didn't", "Grüneisen parameter, linear thermal expansion: PET-MAD, quasi-harmonic to first order, on a structure that the potential relaxed and DFT didn't, at 300 K", "heat capacity: PET-MAD, quasi-harmonic to first order, at constant pressure, on a structure that the potential relaxed and DFT didn't, at 300 K"], "in_general": "The potential, not DFT, relaxes the crystal, whose phonons are calculated with it pulled and pushed. Grüneisen's relation gives the expansion, at the volume of 0 K. A potential's phonons can change erratically with strain. Which axis expands most is often wrong. The potential gives the forces and stresses. Our own scripts relax the crystal and take its compliance and force constants by finite differences, phonopy interpolates those, and the scripts sum over the modes.", "caveats": ["This first-order formula was chosen here over the full quasi-harmonic one because it matched measured expansions better, and this crystal may have been among those compared."]}, "values": {"mean_linear_thermal_expansion_at_300_K_by_a_learned_potential_in_10⁻⁶/K": 20.0, "mean_linear_thermal_expansion_from_300_to_1000_K_by_a_learned_potential_in_10⁻⁶/K": null, "mean_Grüneisen_parameter_at_300_K_by_a_learned_potential": 2.29, "thermal_pressure_coefficient_at_300_K_by_a_learned_potential_in_MPa/K": 7.75, "Reuss_bulk_modulus_at_300_K_by_a_learned_potential_in_GPa": "123.1 (and 132.6 at 0 K without vibrations)", "heat_capacity_at_constant_pressure_at_300_K_by_a_learned_potential_in_J/(K·mol_of_atoms)": 24.6, "thermal_expansion_along_a_at_300_K_by_a_learned_potential_in_10⁻⁶/K": 20.0, "thermal_expansion_along_b_at_300_K_by_a_learned_potential_in_10⁻⁶/K": 20.0, "thermal_expansion_along_c_at_300_K_by_a_learned_potential_in_10⁻⁶/K": 20.0}, "structure": {"cell": {"a": 3.577}, "sites": [["Cu", "4a", 0, 0, 0]], "relaxed_in": "r²SCAN", "starting_structure": "a measured one from the Crystallography Open Database"}, "notes_on_the_results": {"notes": ["Thermal expansion, quasi-harmonic to first order, in the learned potential PET-MAD, which learned r²SCAN. The potential itself relaxed the crystal, to 11.44 Å³ per atom, and every value here is for that structure, which DFT didn't relax. The phonons are on a dense mesh, with the crystal pulled and pushed a little. It leaves out electrons, spins, defects, melting and other changes of phase, and any anharmonicity beyond the modes' shift with strain.", "At 300 K the mean linear coefficient is 20.0 × 10⁻⁶/K. The mean coefficient is 13.3 at 100 K, 18.7 at 200 K, 20.5 at 400 K, 20.8 at 500 K and 21.0 at 700 K. By 1000 K its mean length has changed by over 1.7%, beyond which this first-order theory isn't trusted. At face value, and if the crystal stays solid, it gives an average of 20.8 from 300 to 1000 K, which isn't counted as a result. The modes and the stiffness are kept as at 0 K, so a real crystal's coefficient usually rises further when hot.", "At 300 K the coefficient is the mean Grüneisen parameter, 2.29, times the heat capacity, 3.39 J/(K cm³), over three times the bulk modulus, 129.0 GPa by Reuss's bound, all at the volume that zero-point motion gives at 0 K. The first two multiply to the thermal pressure coefficient, by which the pressure rises at fixed volume: 7.75 MPa/K.", "The lowest third of the modes, at 111 cm⁻¹ on average, have a Grüneisen parameter of 2.17, and add 6.5 × 10⁻⁶/K to the mean coefficient. For the middle third (163 cm⁻¹) those are 2.30 and 6.7, and for the highest (222 cm⁻¹) 2.40 and 6.8.", "Zero-point motion changes the static crystal's volume by +0.76%, and warming to 300 K by a further +1.26%. That takes the bulk modulus from the static crystal's 132.6 GPa to 123.1. The heat capacity at 300 K is 23.6 J/(K·mol of atoms) at constant volume, and 24.6 at constant pressure."]}, "run_times": {"this_calculation": ["The learned potential PET-MAD, relaxation (1 atom): 12 s on 4 vCPUs (AMD EPYC).", "The learned potential PET-MAD, relaxation, and quasi-harmonic phonons in supercells (1-atom unit cell): 41 s on 4 vCPUs (AMD EPYC).", "Together these used 3.5 vCPU-minutes."]}}